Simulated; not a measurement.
{"formula": "Cs5NbS4F2", "space_group": "Amm2", "property": "Bader charges", "method": {"name": "r²SCAN+rVV10, with Bader's analysis of the density", "program": "our DFT code", "known_error": "In our tests on over 100 crystals, our DFT code's and VASP's mean charges of an element differed by 0.01 e in the median, and by about 0.3 e at most, in perchlorates, where our DFT code's match a calculation with all the electrons."}, "notes": ["A Bader charge is not an oxidation state: in a salt it's usually smaller, and in an alloy it also counts how the atoms share the space.", "Our own script averages the atoms' charges, and gives any maximum of the density on a bond between two like atoms of a non-metal or metalloid to those atoms.", "The remaining notes are on the crystal's structure and ground state.", "The gap in r²SCAN+rVV10 is typically 20 to 30% too narrow, by our tests."], "values": {"mean_charges_e": {"Cs": 0.85, "Nb": 1.95, "S": -1.1, "F": -0.89}, "mean_basin_volumes_Å3": {"Cs": 38.6, "Nb": 14.8, "S": 39.8, "F": 18.9}}, "structure": {"cell": {"a": 8.964, "b": 12.345, "c": 7.742}, "sites": [["Cs", "2a", 0, 0, 0], ["Cs", "8f", 0.2286, 0.1982, 0.3983], ["Nb", "2b", 0.5, 0, 0.8957], ["S", "4c", 0.291, 0, 0.726], ["S", "4e", 0.5, 0.1465, 0.0741], ["F", "4d", 0, 0.2121, 0.1341]], "relaxed_in": "r²SCAN+rVV10", "starting_structure": "a calculated one from the Alexandria database"}, "ground_state": {"method": "r²SCAN+rVV10", "program": "our DFT code", "energy_above_hull_meV_per_atom": 72, "magnetic_order": "none"}, "notes_on_the_results": {"notes": ["The basins leave out 6% of the cell, where the density is under 0.001 electrons per bohr³."]}, "run_times": {"this_property": ["Our DFT code, r²SCAN+rVV10 single point with Bader charges (12 atoms, 96 k-points): 59 s on 4 vCPUs (Intel Xeon)."]}}